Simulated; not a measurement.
{"formula": "BaTi2F10", "space_group": "C2/c", "property": "point defect", "of": {"defect": "S on F's site", "site": ["F", "4e", 0, 0.294, 0.25]}, "method": {"name": "r²SCAN supercell at one k-point, searched from several starting structures in PBEsol, corrected for its size, and set against HSE06's band edges", "program": "VASP 6.6.1, with our DFT code for the band edges and the permittivity, and pydefect 0.10.1 for the correction", "known_error": "Twenty-four acceptors' levels were 0.26 eV from measured ones on average, and mostly too deep; formation energies were 0.5 eV off for Schottky and Frenkel pairs, nearly all in halides, and a like calculation of neutral oxygen vacancies was 0.8 eV off."}, "notes": ["Only the nearest neighbours are listed, so longer bonds may be left out.", "The remaining notes are on the crystal's structure and ground state.", "The gap of a halide in r²SCAN is typically 25 to 35% too narrow, by our tests."], "caution": "Some of these results are doubtful; see the notes after them.", "values": {"stable_charges": null, "transition_levels": null, "formation_energy_with_fermi_level_at_valence_band_top_eV": null, "formation_energy_with_fermi_level_in_mid_gap_eV": null}, "structure": {"cell": {"a": 6.016, "b": 14.763, "c": 8.387, "beta": 107.08}, "sites": [["Ba", "4e", 0, 0.0763, 0.25], ["Ti", "8f", 0.1936, 0.343, 0.1061], ["F", "4e", 0, 0.294, 0.25], ["F", "4e", 0, 0.8026, 0.25], ["F", "8f", 0.0814, 0.3607, 0.552], ["F", "8f", 0.1621, 0.208, 0.0757], ["F", "8f", 0.1835, 0.059, 0.9854], ["F", "8f", 0.2258, 0.4294, 0.2674]], "relaxed_in": "r²SCAN", "starting_structure": "a guess, made by putting other elements into another crystal's structure, and relaxing or resizing it with learned potentials"}, "ground_state": {"method": "r²SCAN", "program": "our DFT code", "energy_above_hull_meV_per_atom": 32, "magnetic_order": "none"}, "notes_on_the_results": {"notes": ["Charges from +3 to −1 were calculated, in a supercell of 78 atoms whose images lie 10.9 Å apart. There, at one mean-value k-point, away from Γ, VASP relaxed 17 defect structures with PBEsol, and then, with r²SCAN, the best at each charge that the defect held. A relaxation stops, often at its first step in the second functional, once it is predicted to gain under 4 meV more in the first or 8 meV in the second, and that gain is counted. One that runs out of steps may have up to 50 meV left. The size correction (after Kumagai and Oba) uses a static permittivity of 9.0 to 12.4 by axis. Of three sites it is on the one that is lowest at a charge of −1, by 0.01 and 0.02 eV in PBEsol. Its other charges were started only there, and on another site its levels may differ. Of the six sites that F has, only three were calculated.", "The band edges are HSE06's, by our DFT code, 6.2 eV apart. Aligned by the mean electrostatic potential, HSE06's valence-band top lies 1.04 eV below r²SCAN's, and its conduction-band bottom 0.63 eV above r²SCAN's, whose gap is 4.53 eV with the supercell's settings. Unless it is said below, a deep level stays put while those edges move, so its depth changes by that edge's shift.", "The defect's levels aren't settled, since at a charge of +3 the whole cell rearranged. Started from the same rearrangement, the perfect supercell gains nothing that matters in PBEsol, so the rearrangement is the defect's own, and reaches too far for this cell.", "The study goes on without counting those runs of the defect, so none of the numbers below is settled. That leaves no calculated state at a charge of +3, though one there may be stable. It may lie far lower, so any formation energy below may be far too high, and any charge beyond those that were calculated is a guess. As the Fermi level rises through the gap, the defect's charge goes from +2 to +1, then 0, then −1. (+2/+1) lies 2.48 eV above the valence-band top and 3.73 eV below the conduction-band bottom. (+1/0) lies 4.26 eV above the valence-band top and 1.95 eV below the conduction-band bottom. (0/−1) lies 4.61 eV above the valence-band top and 1.59 eV below the conduction-band bottom. A missing state could only deepen the acceptor level.", "At a charge of −1, it has 2 Ti at 2.36 Å, 5 F at 2.66 to 2.86 Å and 1 Ba at 3.31 Å, where F had 2 Ti at 2.04 Å, 5 F at 2.35 to 3.01 Å and 1 Ba at 3.21 Å, and lies 0.9 Å off the site, and 2 F atoms have moved 0.7 to 0.8 Å off their sites. At a charge of 0, with one unpaired electron and 72% of the atoms' spin on one S, it has 6 F at 2.35 to 2.83 Å and 2 Ti at 2.43 to 2.47 Å, where F had 2 Ti at 2.04 Å and 6 F at 2.35 to 3.01 Å, and lies 1.1 Å off the site, and one F atom has moved 0.8 Å away from the defect's site. At a charge of +1, it has 2 F at 1.85 to 1.88 Å, where F had 2 Ti at 2.04 Å and 4 F at 2.35 to 2.40 Å (of which 2 Ti are now 2.37 to 2.44 Å away and 2 F are now 2.78 to 2.96 Å away), and lies 1.2 Å off the site, and 2 F atoms have moved 0.9 Å off their sites. At a charge of +2, with one unpaired electron and 63% of the atoms' spin on one S, it has 2 F at 1.82 Å, where F had 2 Ti at 2.04 Å and 4 F at 2.35 to 2.40 Å (of which 2 Ti are now 2.46 to 2.79 Å away and 2 F are now 2.75 to 2.95 Å away), and lies 1.3 Å off the site, and 2 F atoms have moved 0.8 to 1.0 Å off their sites.", "Formation energy, not settled: 1.04 eV with the Fermi level in mid-gap (−4.54 eV at the valence-band top and 0.60 eV at the conduction-band bottom), under the conditions of growth that favour the defect most, with chemical potentials, counted from the elements at 0 K, of 0.00 eV for S and −3.40 eV for F, in equilibrium with elemental S, solid TiF₄ from the Materials Project and solid TiS₃ from the Materials Project. Where the energy is below zero, the defect would form until it had moved the Fermi level. These energies put the crystal 32 meV per atom above its competing phases of other formulas, so it is taken as level with them, which narrows the chemical potentials' range or fixes them.", "At a charge of −1 the defect can capture a hole from the valence-band top, which frees 4.61 eV. Its luminescence isn't settled, since its levels aren't, so these numbers are only for information. The atoms then move, by 3.4 amu^½ Å in mass-weighted distance, and give 1.44 eV to phonons, so the emission peaks at 3.17 eV. Of that relaxation, 0.54 eV is the correction for the cell's size, mostly for the ions' polarisation beyond it. The motion and its forces are only those within the cell. By the forces that set off that motion, the phonons' mean energy is 51 meV, and so the Huang–Rhys factor is 28. That makes the band 0.64 eV wide at half its height in the cold, and 0.74 eV at 300 K. The two states' parabolas cross 1.7 eV up, which is the classical barrier to capture without light. Any error in HSE06's gap passes into these energies.", "At a charge of +3 at least one starting structure didn't settle, or rearranged the whole cell, and is left out.", "These further numbers aren't settled. A state at a charge of +3 isn't counted, since the whole cell rearranged. If it is counted, then by r²SCAN's own states, at +3, +2, +1, 0 and −1, (+3/+1) lies 2.80 eV below the conduction-band bottom. The formation energy in mid-gap is then 0.44 eV, under the conditions of growth that favour the defect most."]}, "run_times": {"this_property": ["Our DFT code, r²SCAN single point (26 atoms, 40 k-points): 16 s on 4 vCPUs (Intel Xeon).", "Our DFT code, HSE06 single point with band energies (26 atoms, 20 k-points, bands at 2 k-points): 2.2 min on 16 vCPUs (Intel Xeon).", "Our DFT code, r²SCAN single point with band energies (26 atoms, 60 k-points, bands at 4 k-points): 6 s on 16 vCPUs (AMD EPYC).", "Our DFT code, r²SCAN DFPT Γ-point phonons, permittivity and Born charges with their ground state (26 atoms, 40 k-points, further k-points of its own for the field's response): 66 s on 16 vCPUs (AMD EPYC).", "pydefect, finite-size charge corrections, 17 runs: 2 to 4 s each on 4 vCPUs (Intel Xeon), summing to 47 s.", "Its runs, timed or not, include those on the perfect crystal, and any on an element, but not those behind its hull of competing phases."]}}